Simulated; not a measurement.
{"formula": "K2PaSi3O9", "space_group": "P6_3/m", "property": "magnetic ground state among collinear orders", "method": {"name": "r²SCAN", "program": "dft", "known_error": "On compounds of Ce, Yb and the actinides in our tests, it told rightly whether a magnet has a net moment or is an antiferromagnet in 29 of 41, and gave moments to 30 of 43 that have no magnetic order. Its competing phases and elements may have used any of our builds. Put on one zero, their energies agreed within 0.13 meV per atom in nine of ten, but about one magnetic run in fifty ended in another state."}, "notes": ["The moments are spins alone, and a site's is that within a sphere whose radius is about 0.4 of its atom's shortest bond.", "The values with spin–orbit coupling rest on a further run, with no atom moved and the spins started along c. All the others leave it out.", "Few compounds of Pa have been made, so a missing competing phase is likelier than usual.", "A partly filled 5f shell has several states in r²SCAN, and a calculation can end in one that is up to 0.1 eV per atom above the lowest, with another gap and another ranking of the magnetic orders.", "The moments on protactinium are the spins alone, without the orbital moment, which opposes the spin and is usually as large or larger. The real moments on protactinium, and their order, may be quite different, or they may vanish.", "r²SCAN puts the filled 5f levels of protactinium too high and the empty ones too low, so the real gap may be much wider than r²SCAN's, as it was by 1.5 to 2 eV in our tests of three dioxides.", "With spin–orbit coupling a gap in r²SCAN is usually too narrow, so it needn't be nearer the real one than the gap without."], "caution": "Some of these results are doubtful; see the notes after them.", "structure": {"cell": {"a": 7.114, "c": 10.549}, "sites": [["K", "4f", "1/3", "2/3", 0.0511], ["Pa", "2b", 0, 0, 0], ["Si", "6h", 0.3979, 0.1197, 0.25], ["O", "6h", 0.4808, 0.381, 0.25], ["O", "12i", 0.0108, 0.7411, 0.6208]], "relaxed_in": "r²SCAN", "starting_structure": "a guess, made by putting other elements into a known structure and scaling its cell"}, "values": {"magnetic_order": "antiferromagnetic", "kind_of_order_is_decided_in_this_method": false, "net_moment_μB_per_formula_unit": 0.0, "site_moments_μB": {"Pa": [0.8, -0.8]}, "with_spin_orbit": {"sizes_of_spin_moments_μB": {"Pa": 0.75}}, "without_it_on_the_same_k_points": {"sizes_of_spin_moments_μB": {"Pa": 0.8}}, "list_of_orders": [{"order": "the ground state's order (spins opposed in all of the Pa–Pa pairs at 5.27 Å and none at 7.11 Å)", "energy_meV_per_magnetic_atom": -0.4}, {"order": "spins opposed in all of the Pa–Pa pairs at 5.27 Å and 2/3 at 7.11 Å", "energy_meV_per_magnetic_atom": -0.4}, {"order": "spins opposed in half of the Pa–Pa pairs at 5.27 Å and 2/3 at 7.11 Å", "energy_meV_per_magnetic_atom": -0.2}, {"order": "spins opposed in half of the Pa–Pa pairs at 5.27 Å and none at 7.11 Å", "energy_meV_per_magnetic_atom": -0.2}, {"order": "parallel spins", "energy_meV_per_magnetic_atom": 0}]}, "ground_state": {"method": "r²SCAN", "program": "dft", "energy_above_hull_meV_per_atom": 0}, "notes_on_the_results": {"notes": ["By their coarse meshes of k-points, the list's energies can be several meV off.", "The lowest orders that were compared lie within 1 meV per magnetic atom of each other, so in this method the crystal would order only below about 10 K, if at all, unless other pairs of spins couple more strongly.", "The magnetic order is undecided, since the lowest states are too close to rank with confidence. One of them has a net moment of 1.0 μB per formula unit, and the values are for another. Spins are opposed in all of the Pa–Pa pairs at 5.27 Å and in none at 7.11 Å. The spins form alternating (001) layers, 5.3 Å apart.", "This is the lowest state found from seven collinear starts. The list's distances and energies, per Pa, are from rougher runs with fewer k-points, on the structure relaxed from parallel spins. With the full k-points, and relaxed only where that promised a gain, this state lies 0.4 meV per Pa below parallel spins. Relaxing this order promised next to no gain, so its structure is the one to which the parallel start relaxed. The list leaves out further states, from 0.0 up."]}}